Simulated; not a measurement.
{"formula": "FrNa2BS3", "space_group": "Pmmn", "property": "electric field gradients and quadrupole couplings", "method": {"name": "r²SCAN+rVV10", "program": "dft", "known_error": "In our tests on 74 crystals, 83 quadrupole couplings of various elements lay typically 10% from the measured ones, and within 25% four times in five, though small ones can be far off."}, "notes": ["The gradients are for atoms at rest. Vzz is the tensor's principal value of largest size. A coupling is the size of eQVzz/h, for the isotope's tabulated quadrupole moment Q (Stone, IAEA, INDC(NDS)-0833, 2021). A site's number counts its element's sites in the structure's order.", "We haven't compared a gradient at Fr with measurement, so the known error doesn't cover it.", "The values leave out spin–orbit coupling.", "The remaining notes are on the crystal's structure and ground state.", "Nearly all the compounds of Fr from which the hull is built are copies of like elements' compounds, so a missing competing phase is likelier than usual.", "The gap in r²SCAN+rVV10 is typically 20 to 30% too narrow, by our tests."], "caution": "Some of these results are doubtful; see the notes after them.", "values": {"sites": {"Fr": {"Vzz_1e21_V_per_m2": -23.3, "asymmetry": 0.31}, "Na": {"Vzz_1e21_V_per_m2": 0.67, "asymmetry": 0.04, "isotope": "23Na", "quadrupole_coupling_size_MHz": 1.69, "highest_NQR_line_MHz": 0.847}, "B": {"Vzz_1e21_V_per_m2": 2.38, "asymmetry": 0.08, "Vzz_axis": "along b", "isotope": "11B", "quadrupole_coupling_size_MHz": 2.33, "highest_NQR_line_MHz": 1.17}, "S1": {"Vzz_1e21_V_per_m2": -10.6, "asymmetry": 0.81, "isotope": "33S", "quadrupole_coupling_size_MHz": 17.8, "highest_NQR_line_MHz": 9.82}, "S2": {"Vzz_1e21_V_per_m2": -9.22, "asymmetry": 0.97, "isotope": "33S", "quadrupole_coupling_size_MHz": 15.5, "highest_NQR_line_MHz": 8.88}}}, "structure": {"origin_choice": 2, "cell": {"a": 7.063, "b": 7.301, "c": 6.733}, "sites": [["Fr", "2a", 0.25, 0.25, 0.1187], ["Na", "4e", 0.25, 0.5256, 0.6291], ["B", "2b", 0.25, 0.75, 0.2264], ["S", "2b", 0.25, 0.75, 0.9575], ["S", "4f", 0.5279, 0.25, 0.6314]], "relaxed_in": "r²SCAN+rVV10", "starting_structure": "a guess, made by putting other elements into another crystal's structure, with its cell estimated from like compounds, by learned potentials and a fit to DFT's volumes"}, "ground_state": {"method": "r²SCAN+rVV10", "program": "dft", "energy_above_hull_meV_per_atom": 0, "magnetic_order": "none"}, "notes_on_the_results": {"notes": ["By Löwdin's projections, B's p orbital along the axis of Vzz holds 0.66 electrons, and the two across it 0.83 each on average. These counts move charge from anions to cations, so they compare only between sites with like neighbours, and to about 0.03 electron. In our tests an imbalance of under 0.2 electron followed the gradient poorly.", "Where the asymmetry is near 1, Vzz's sign and axis say little."]}, "run_times": {"this_property": ["r²SCAN+rVV10 single point with electric field gradients (14 atoms, 120 k-points): 40 s on 4 vCPUs (Intel Xeon).", "r²SCAN+rVV10 single point (14 atoms, 120 k-points): 41 s on 4 vCPUs (Intel Xeon).", "Together these used 5.4 vCPU-minutes."]}}